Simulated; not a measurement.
{"property": "hyperfine couplings of a paramagnetic defect, as ESR and ENDOR would see them", "host": "crystalline InGaZnO₄, with Ga and Zn ordered in rows", "formula": "InGaZnO4", "defect": "Zn on a site of Ga", "symbol": "Zn_Ga", "charge": 0, "spin_S": "1/2", "method": "Every coupling is calculated by DFT, and not measured, in the plane-wave PAW program VASP 6.6.1 (a patched build), with the tensors as in Szász, Hornos, Marsman and Gali (Phys. Rev. B 88, 075202). Each is under its method's name: the screened hybrid HSE06; DD-PBE0, an unscreened hybrid with a share of 1/ε∞ = 0.247 of exact exchange (with ε∞ from r²SCAN in our DFT code); the meta-GGA r²SCAN; or the GGA PBEsol. With less exact exchange a trapped carrier tends to spread further. The cell has 168 sites, on r²SCAN's lattice from our DFT code, with the Γ point alone, a cutoff of 405 eV and the PAW files Ga_d_GW, In_d, O and Zn_GW. The starting structure and the spin came from an earlier search over sites, shapes and spins, in r²SCAN and HSE06 in our DFT code. HSE06 relaxed it at that spin, aiming at forces under 0.05 eV/Å. Each method was then made self-consistent at that one structure and spin, from HSE06's orbitals. The contact term includes VASP's perturbative term for the core's polarisation at O, which VASP finds with a GGA's potential in every method. It leaves out the frozen core's polarisation at Ga, In and Zn. The calculation is scalar-relativistic, with no spin–orbit coupling, and so has no g shift and no orbital term. It has no vibrations either. Nuclear spins, moments and abundances are from EasySpin's table, after Stone (IAEA INDC(NDS)-0658 and 0650). For Zn the quadrupole moment is from Stone's later table (INDC(NDS)-0833).", "lab_check": "For nuclei other than transition-metal guests' own, the method passed its check against 73 measured couplings of 45 centres: HSE06's median error in a coupling's size was 7%, with 65 within 30%. DD-PBE0's was 7%, r²SCAN's 10% and PBEsol's 19%. HSE06's median error in 16 measured quadrupole couplings' sizes was 8%, and 58 of 71 centres had the point group of their source's model. Signs weren't checked, and many of the measured values were read from abstracts or from others' tables. Another 8 measured centres have no finished calculation.", "known_error": "In tests in HSE06 on a few centres, the largest coupling of the atom with the most spin changed by up to 7% in a cell twice as large (5 centres, in SiC, AlN, Si₃N₄ and HfO₂), by up to 3% with a higher cutoff and finer grids (9 centres), and by under 1% when relaxed further (10). In the first two of those tests, weaker couplings changed by up to 11% and 6%. All of those were at the Γ point. For five more centres in smaller cells of InGaZnO₄, In₂O₃ and ZnO, three of them at a mean-value point, the higher cutoff and finer grids changed none by over 4%. In narrower gaps the spin reaches further, and the errors are larger: for Se⁺ in Si, in PBEsol, 512 sites on a mesh changed the nearest Si's coupling by about 20%, and a weaker one by over a factor of two. Each PAW file was tested on a few small radicals or free ions, against all-electron X2C in PySCF in the same functional, with the coupling's operator by our own code. Each isotope below has VASP's error in a for the worst test with s-like spin, and for the worst with pure p or d spin, whose a comes from polarisation alone, where there was such a test. Those errors are percentages of the all-electron HSE06 value, and a positive one lies on the side away from zero. With p or d spin, much of r²SCAN's and PBEsol's difference from HSE06 in a is this error in the core's treatment, so b and the atoms' spins compare the functionals more fairly. The field gradients weren't tested in that way. Quadrupole couplings of B, Zn, Ga, Ge and In may be somewhat off. Searching 61 defects again, with three times the random moves, found a lower state at 7 of their 183 stable charges (4%).", "definitions": "Couplings are for H = S·A·I, with the state's whole spin S, and include the sign of the isotope's magnetic moment. The isotropic part a is the contact term. The axial part b is half of the dipolar principal value of largest size, so an axial tensor has a + 2b along its axis and a − b across it. At g = 2, 28.0 MHz splits a line by 1 mT. Vzz is the electric field gradient's principal value of largest size, and η is |Vxx − Vyy|/|Vzz|. In the methods other than HSE06, b and Vzz are from the principal values whose axes lie nearest to HSE06's. An atom's spin is the net spin, in electrons, of all the space that is nearer to it than to any other atom, so a vacancy's is shared among its neighbours. The parts by angular momentum are those within its PAW sphere, which misses much of a diffuse orbital and can take in some of a neighbour's. Places are in Å from the defect's middle. They and the axes are in the Cartesian frame of the primitive cell below. A small v is a vacancy.", "structure_in_HSE06": {"in_words": "One Zn lies on a 5-fold site of Ga, with 5 O at 1.94 to 2.52 Å.", "atoms_as_element_x_y_z_spin": ["Zn 0.00 0.00 0.00 0.01", "O 0.02 0.01 1.94 0.01", "O 1.63 0.94 -0.60 0.08", "O 0.07 -1.93 -0.47 0.02", "O -1.63 1.02 -0.47 0.02", "O 0.09 0.05 -2.52 0.78"]}, "spin_on_all_atoms_by_element": {"HSE06": {"Ga": -0.01, "In": 0.0, "O": 1.0, "Zn": 0.01}, "DD-PBE0": {"Ga": -0.01, "In": 0.0, "O": 1.0, "Zn": 0.01}, "r²SCAN": {"Ga": -0.01, "In": 0.0, "O": 0.94, "Zn": 0.07}, "PBEsol": {"Ga": -0.01, "In": 0.0, "O": 0.9, "Zn": 0.11}}, "isotopes": {"⁶⁷Zn": {"I": "5/2", "γ/2π_MHz/T": 2.669, "Q_barn": 0.122, "natural_abundance_percent": 4.1, "tests_on_radicals": {"with s-like spin": {"all_electron_a_in_HSE06_MHz": 577, "VASP's_error_percent": {"HSE06": -2, "r²SCAN": -1, "PBEsol": 0}}, "VASP's_error_in_b_in_HSE06_percent": 3}}, "¹⁷O": {"I": "5/2", "γ/2π_MHz/T": -5.774, "Q_barn": -0.0256, "natural_abundance_percent": 0.038, "tests_on_radicals": {"with s-like spin": {"all_electron_a_in_HSE06_MHz": -275, "VASP's_error_percent": {"HSE06": 3, "r²SCAN": 15, "PBEsol": 6}}, "with pure p spin": {"all_electron_a_in_HSE06_MHz": -58.8, "VASP's_error_percent": {"HSE06": 5, "r²SCAN": 69, "PBEsol": 19}}, "VASP's_error_in_b_in_HSE06_percent": 2}}, "⁶⁹Ga": {"I": "3/2", "γ/2π_MHz/T": 10.248, "Q_barn": 0.171, "natural_abundance_percent": 60.108, "tests_on_radicals": {"with s-like spin": {"all_electron_a_in_HSE06_MHz": 1783, "VASP's_error_percent": {"HSE06": -1, "r²SCAN": -3, "PBEsol": 0}}, "with pure p spin": {"all_electron_a_in_HSE06_MHz": -310, "VASP's_error_percent": {"HSE06": 22, "r²SCAN": 31, "PBEsol": 5}}, "VASP's_error_in_b_in_HSE06_percent": -2}}, "¹¹⁵In": {"I": "9/2", "γ/2π_MHz/T": 9.386, "Q_barn": 0.77, "natural_abundance_percent": 95.71, "tests_on_radicals": {"with s-like spin": {"all_electron_a_in_HSE06_MHz": 3007, "VASP's_error_percent": {"HSE06": -3, "r²SCAN": 0, "PBEsol": 1}}, "with pure p spin": {"all_electron_a_in_HSE06_MHz": -489, "VASP's_error_percent": {"HSE06": -3, "r²SCAN": 2, "PBEsol": -2}}, "VASP's_error_in_b_in_HSE06_percent": 0}}}, "about_the_shells": "No symmetry was imposed on the runs. The approximate point group has those of the crystal's operations that keep the nearby atoms within 0.07 Å (0.2 Å in a flexible network, if its bonds match), and the main spins and their couplings within 15%, in HSE06 or on a mesh if one was run. Spins and tensors are averaged over it, since the supercell and its k-point often have less symmetry than the defect. Where they split like nuclei by more than that, the group found is too low. A shell is the nuclei of one element that lie about as far from the defect's middle and whose principal values match within about 5% of the largest, by symmetry or by chance. Its values are their mean, and its place, neighbours and axis are those of one of them. Only the defect's own atoms, those with the most spin and the most strongly coupled are given, and none that lies nearly as close to the defect's image in the next cell. The values are for one frozen structure, whose spin can be gathered on fewer atoms than ESR finds. A real centre that hops or tunnels between like distortions shows their average, and one on another of the host's sites may differ.", "approximate_point_group": "Cs", "shells": [{"nucleus": "⁶⁷Zn", "count": 1, "role": "the defect's own", "place_Å": "0.00 0.00 0.00", "from_the_nearest_atom_with_the_most_spin_Å": 2.52, "neighbours": "4 O at 1.94 to 1.98 Å", "spin_on_each_atom": {"HSE06": 0.009, "DD-PBE0": 0.009, "r²SCAN": 0.028, "PBEsol": 0.033}, "spin_in_its_sphere_in_HSE06": {"s": -0.005, "p": -0.006, "d": 0.021}, "isotropic_a_MHz": {"HSE06": -20.3, "DD-PBE0": -20.2, "r²SCAN": -21.2, "PBEsol": -12.5}, "axial_b_MHz": {"HSE06": 2.24, "DD-PBE0": 2.23, "r²SCAN": 4.44, "PBEsol": 4.52}, "principal_values_in_HSE06_MHz": [-22.8, -22.3, -15.8], "axis_of_b_in_HSE06": "0.11 0.06 0.99", "quadrupole_coupling_eQVzz/h_MHz": {"HSE06": 5.37, "DD-PBE0": 5.37, "r²SCAN": 6.77, "PBEsol": 6.67}, "η_in_HSE06": 0.26}, {"nucleus": "¹⁷O", "count": 1, "role": "the one with the most spin in HSE06", "place_Å": "0.09 0.05 -2.52", "neighbours": "1 Ga at 1.94 Å and 2 Zn at 2.07 Å", "spin_on_each_atom": {"HSE06": 0.782, "DD-PBE0": 0.785, "r²SCAN": 0.55, "PBEsol": 0.385}, "spin_in_its_sphere_in_HSE06": {"s": 0.012, "p": 0.643}, "isotropic_a_MHz": {"HSE06": -53.1, "DD-PBE0": -52.1, "r²SCAN": -71.6, "PBEsol": -17.9}, "core's_part_of_a_in_HSE06_MHz": 103, "axial_b_MHz": {"HSE06": -120, "DD-PBE0": -120, "r²SCAN": -85.1, "PBEsol": -56.9}, "principal_values_in_HSE06_MHz": [-292, 66.7, 66.3], "axis_of_b_in_HSE06": "0.09 0.05 0.99", "quadrupole_coupling_eQVzz/h_MHz": {"HSE06": -12.3, "DD-PBE0": -12.3, "r²SCAN": -7.25, "PBEsol": -3.78}, "η_in_HSE06": 0.2}, {"nucleus": "⁶⁹Ga", "count": 1, "place_Å": "1.77 1.02 -2.60", "from_the_nearest_atom_with_the_most_spin_Å": 1.94, "neighbours": "5 O at 1.88 to 2.00 Å", "spin_on_each_atom": {"HSE06": -0.011, "DD-PBE0": -0.011, "r²SCAN": -0.009, "PBEsol": -0.005}, "spin_in_its_sphere_in_HSE06": {"s": -0.004, "p": -0.009, "d": -0.001}, "isotropic_a_MHz": {"HSE06": -68.7, "DD-PBE0": -68.1, "r²SCAN": -60.4, "PBEsol": -45.0}, "axial_b_MHz": {"HSE06": 1.13, "DD-PBE0": 1.12, "r²SCAN": 0.71, "PBEsol": 0.05}, "principal_values_in_HSE06_MHz": [-70.8, -68.8, -66.4], "quadrupole_coupling_eQVzz/h_MHz": {"HSE06": 23.3, "DD-PBE0": 23.4, "r²SCAN": 18.3, "PBEsol": 16.1}, "η_in_HSE06": 0.05}, {"nucleus": "¹⁷O", "count": 1, "place_Å": "1.63 0.94 -0.60", "from_the_nearest_atom_with_the_most_spin_Å": 2.62, "neighbours": "3 Zn at 1.98 to 1.99 Å and 1 Ga at 2.00 Å", "spin_on_each_atom": {"HSE06": 0.083, "DD-PBE0": 0.082, "r²SCAN": 0.096, "PBEsol": 0.081}, "spin_in_its_sphere_in_HSE06": {"s": 0.002, "p": 0.076}, "isotropic_a_MHz": {"HSE06": -10.8, "DD-PBE0": -10.8, "r²SCAN": -12.3, "PBEsol": -3.84}, "core's_part_of_a_in_HSE06_MHz": 12.4, "axial_b_MHz": {"HSE06": -14.6, "DD-PBE0": -14.5, "r²SCAN": -16.5, "PBEsol": -13.4}, "principal_values_in_HSE06_MHz": [-40.1, 3.82, 3.77], "axis_of_b_in_HSE06": "0.74 0.43 0.52", "quadrupole_coupling_eQVzz/h_MHz": {"HSE06": -2.03, "DD-PBE0": -2.03, "r²SCAN": -2.2, "PBEsol": -1.84}, "η_in_HSE06": 0.44}, {"nucleus": "¹¹⁵In", "count": 1, "place_Å": "0.00 0.00 -5.67", "from_the_nearest_atom_with_the_most_spin_Å": 3.15, "neighbours": "6 O at 2.15 to 2.25 Å", "spin_on_each_atom": {"HSE06": -0.002, "DD-PBE0": -0.002, "r²SCAN": -0.002, "PBEsol": -0.001}, "spin_in_its_sphere_in_HSE06": {"s": -0.001, "p": -0.001}, "isotropic_a_MHz": {"HSE06": -12.8, "DD-PBE0": -12.5, "r²SCAN": -18.7, "PBEsol": -21.7}, "axial_b_MHz": {"HSE06": -0.41, "DD-PBE0": -0.4, "r²SCAN": -0.34, "PBEsol": -0.3}, "principal_values_in_HSE06_MHz": [-13.6, -12.5, -12.3], "axis_of_b_in_HSE06": "0.22 0.13 0.97", "quadrupole_coupling_eQVzz/h_MHz": {"HSE06": 193, "DD-PBE0": 193, "r²SCAN": 184, "PBEsol": 186}, "η_in_HSE06": 0.5}, {"nucleus": "¹⁷O", "count": 2, "place_Å": "-0.03 -1.91 -4.64", "from_the_nearest_atom_with_the_most_spin_Å": 2.89, "neighbours": "1 Zn at 2.00 Å and 3 In at 2.16 to 2.17 Å", "spin_on_each_atom": {"HSE06": 0.025, "DD-PBE0": 0.025, "r²SCAN": 0.045, "PBEsol": 0.052}, "spin_in_its_sphere_in_HSE06": {"s": 0.001, "p": 0.024}, "isotropic_a_MHz": {"HSE06": -2.92, "DD-PBE0": -2.96, "r²SCAN": -8.14, "PBEsol": -5.91}, "core's_part_of_a_in_HSE06_MHz": 3.96, "axial_b_MHz": {"HSE06": -4.9, "DD-PBE0": -4.86, "r²SCAN": -7.92, "PBEsol": -8.3}, "principal_values_in_HSE06_MHz": [-12.7, 2.07, 1.9], "axis_of_b_in_HSE06": "0.01 0.61 0.79", "quadrupole_coupling_eQVzz/h_MHz": {"HSE06": -0.55, "DD-PBE0": -0.55, "r²SCAN": -0.7, "PBEsol": -0.81}, "η_in_HSE06": 0.93}, {"nucleus": "⁶⁷Zn", "count": 2, "place_Å": "0.00 -2.01 -2.64", "from_the_nearest_atom_with_the_most_spin_Å": 2.07, "neighbours": "5 O at 1.96 to 2.17 Å", "spin_on_each_atom": {"HSE06": -0.002, "DD-PBE0": -0.002, "r²SCAN": 0.01, "PBEsol": 0.021}, "spin_in_its_sphere_in_HSE06": {"s": -0.003, "p": -0.005, "d": 0.005}, "isotropic_a_MHz": {"HSE06": -11.3, "DD-PBE0": -11.2, "r²SCAN": -14.2, "PBEsol": -12.1}, "axial_b_MHz": {"HSE06": -0.57, "DD-PBE0": -0.58, "r²SCAN": -1.44, "PBEsol": -1.08}, "principal_values_in_HSE06_MHz": [-12.5, -11.1, -10.4], "axis_of_b_in_HSE06": "0.99 0.04 -0.10", "quadrupole_coupling_eQVzz/h_MHz": {"HSE06": 15.7, "DD-PBE0": 15.8, "r²SCAN": 12.3, "PBEsol": 9.73}, "η_in_HSE06": 0.29}, {"nucleus": "¹⁷O", "count": 1, "place_Å": "1.68 0.97 -4.53", "from_the_nearest_atom_with_the_most_spin_Å": 2.73, "neighbours": "1 Ga at 1.94 Å and 3 In at 2.21 to 2.25 Å", "spin_on_each_atom": {"HSE06": 0.027, "DD-PBE0": 0.027, "r²SCAN": 0.021, "PBEsol": 0.016}, "spin_in_its_sphere_in_HSE06": {"p": 0.026}, "isotropic_a_MHz": {"HSE06": -1.46, "DD-PBE0": -1.43, "r²SCAN": -0.38, "PBEsol": 1.29}, "core's_part_of_a_in_HSE06_MHz": 4.25, "axial_b_MHz": {"HSE06": -5.25, "DD-PBE0": -5.23, "r²SCAN": -4.0, "PBEsol": -2.83}, "principal_values_in_HSE06_MHz": [-12.0, 3.84, 3.76], "axis_of_b_in_HSE06": "0.73 0.42 -0.54", "quadrupole_coupling_eQVzz/h_MHz": {"HSE06": -1.75, "DD-PBE0": -1.74, "r²SCAN": -1.39, "PBEsol": -1.4}, "η_in_HSE06": 0.5}], "agreement_between_methods": {"about": "Each is against HSE06. The overlap is 1 − Σ|s − s′|/Σ(|s| + |s′|) over all atoms, and is 1 where their spins are the same. The counts and the mean are over the shells above that have a principal value of 5 MHz or more in HSE06, and the mean is of the changes' sizes, in the principal value whose axis lies nearest to that of HSE06's largest. DD-PBE0 has nearly HSE06's share of exact exchange in this host, so their agreement is little test.", "DD-PBE0": {"overlap_of_the_atoms'_spins": 1.0, "shells_with_the_same_sign_of_a": "8 of 8", "same_strongest_shell": true, "mean_change_in_the_largest_principal_value_percent": 1}, "r²SCAN": {"overlap_of_the_atoms'_spins": 0.77, "shells_with_the_same_sign_of_a": "8 of 8", "same_strongest_shell": true, "mean_change_in_the_largest_principal_value_percent": 32}, "PBEsol": {"overlap_of_the_atoms'_spins": 0.6, "shells_with_the_same_sign_of_a": "7 of 8", "same_strongest_shell": true, "mean_change_in_the_largest_principal_value_percent": 45}}, "host_crystal": {"space_group": "P2/m", "primitive_cell_Å": ["6.6346 0.0248 0.0275", "-1.6479 2.8543 0.0000", "1.6985 0.9806 8.6074"], "supercell_matrix": [[-2, -3, 1], [0, 3, -1], [-1, -3, -1]], "nearest_image_Å": 13.2}, "run_times": ["a rough start in PBEsol or PBEsol+U, an HSE06 relaxation, and the couplings in HSE06 and then in the three other methods, in VASP (168 atoms): 5,366 s on 32 vCPUs (AMD EPYC)."]}